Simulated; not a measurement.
{"formula": "BaCa2Zn2", "space_group": "P2_1/m", "property": "Bader charges", "method": {"name": "r²SCAN, with Bader's analysis of the density", "program": "our DFT code", "known_error": "In our tests on over 100 crystals, our DFT code's and VASP's mean charges of an element differed by 0.01 e in the median, and by about 0.3 e at most, in perchlorates, where our DFT code's match a calculation with all the electrons."}, "notes": ["Sites are numbered by element in the order of the structure's list, and are given only where an element's atoms differ by 0.05 e or more.", "A Bader charge is not an oxidation state: in a salt it's usually smaller, and in an alloy it also counts how the atoms share the space.", "Our own script averages the atoms' charges, and gives any maximum of the density on a bond between two like atoms of a non-metal or metalloid to those atoms.", "Electrons between the atoms, as in an electride, count as an atom's unless the density has a maximum there.", "The remaining notes are on the crystal's structure and ground state.", "r²SCAN can give a metal moments that are too large, or that the real one lacks, and can choose the wrong order."], "caution": "The crystal's structure or ground state is in some doubt; see the notes after the results.", "values": {"mean_charges_e": {"Ba": 1.07, "Ca": 1.17, "Zn": -1.71}, "charges_of_unlike_sites_e": {"Ca1": 1.23, "Ca2": 1.12, "Zn1": -2.1, "Zn2": -1.32}, "mean_basin_volumes_Å3": {"Ba": 35.4, "Ca": 19.8, "Zn": 46.6}}, "structure": {"cell": {"a": 5.494, "b": 4.654, "c": 13.292, "beta": 98.07}, "sites": [["Ba", "2e", 0.178, 0.25, 0.2449], ["Ca", "2e", 0.3656, 0.25, 0.8964], ["Ca", "2e", 0.752, 0.25, 0.5027], ["Zn", "2e", 0.3011, 0.25, 0.6536], ["Zn", "2e", 0.9074, 0.25, 0.9953]], "relaxed_in": "r²SCAN", "starting_structure": "a calculated one from the Alexandria database"}, "ground_state": {"method": "r²SCAN", "program": "our DFT code", "energy_above_hull_meV_per_atom": 75, "magnetic_order": "antiferromagnetic"}, "notes_on_the_results": {"notes": ["The remaining notes are on the crystal's structure and ground state.", "Another structure of this formula, one from Alexandria in space group Cmmm, lies 51 meV per atom below the crystal."]}, "run_times": {"this_property": ["Our DFT code, r²SCAN single point with Bader charges (20 atoms, 140 k-points, spin-polarised): 15 min on 16 vCPUs (Intel Xeon)."]}}